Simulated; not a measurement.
{"subject": "Segregation of Ta in place of Al to the Σ5 (210)[001] symmetric tilt boundary of Al3Sc (L12)", "series": ["Guests in place of Al at the Σ5 (210)[001] symmetric tilt boundary of Al3Sc (L12), in which the guest changes", "Ta in place of Al at the grain boundaries of Al3Sc (L12), in which the boundary changes"], "method": "Plane-wave PAW r²SCAN, at a cutoff of 330 eV, with no spin–orbit coupling, zero-point energy or entropy. The periodic cell has 168 sites and one guest for every 1.12 nm² of the boundary, 9.1 Å from its images. Its size is fixed, and its second boundary, whose atoms are held, is 13.2 Å away. The learned potential PET-MAD proposed forms at the boundary from 52 starts. r²SCAN relaxed 6 of those forms, mostly the likeliest to be lowest. The perfect crystal, in a cell of 108 sites, was searched likewise. Throughout, the perfect crystal included, the guest replaces one Al atom. It may prefer another sort of site, which isn't compared here. A guest beside a vacancy wasn't tried, and a large one may lie lower there. Relaxations ran to 0.015 eV/Å, looser than the program's default, on 3 k-points with a Gaussian smearing of 0.25 eV. Each energy is a single point on 18 k-points, at a smearing of 0.15 eV, with a search for lower electronic states, extrapolated to no smearing. In those the program solves a few k-points and interpolates to the rest, which isn't its default, and the search's trials take a coarser mesh. The other cells' meshes are about as dense. The other methods are such single points on r²SCAN's lowest structures, scaled to their own volume of Al3Sc: PBEsol (300 eV, lengths × 0.9961) and RPBE (300 eV, lengths × 1.0128). Neighbours are an element's atoms up to 1.25 times as far as its nearest. A Bader charge is left out where the program warned that the basins are ill-defined. A segregation energy is a form's energy less that of the guest's lowest form in the perfect crystal, so a negative one means that the boundary binds it. Whether the guest would dissolve or precipitate isn't tested.", "known_errors": "In our tests on 6 cases in conducting compounds, twice the area moved the lowest segregation energy by 0.03 eV on average (3% of the mean size, and at most 0.05 eV), and the change in the work of separation by 0.02 eV on average (2% of the mean size, and at most 0.03 eV). Harder searches on other potentials found a form over 0.05 eV lower, in the bulk or at the boundary, in 1 of 20 random cases, and on the faces in 1 of 20. The wider cells were of NiAl, RuAl and TiN, the searches were in those, ZrN and TaN, and neither had a silicide or an antisite.", "lab_check": "Too few measurements could be compared to pass or fail our segregation energies in conducting compounds. Against the only one, a loosely measured free energy in NiAl, r²SCAN bound the guest too strongly, by 438% of the measured size.", "clean_boundary": {"method": "r²SCAN", "crystal": "L12", "sigma": 5, "disorientation_deg": 36.87, "energy_J_m2": 0.9, "excess_volume_A": 0.41, "work_of_separation_J_m2": 2.28, "roomiest_hole_radius_A": 2.34, "roomiest_hole_radius_in_the_bulk_A": 2.04, "repeat_in_coincidence_cells": 1, "found_by": "A search of 1,721 trials on interatomic potentials, ranked by the learned PET-MAD, varied the grains' slide, the boundary's number of atoms and its repeat, at the crystal's composition. r²SCAN relaxed the lowest candidates, and this is the lowest of those that ended soundly, or the simplest that ties with it. Another form lies within 3% of its energy."}, "in_the_perfect_crystal": [{"form": "in place of Al", "r²SCAN": {"site_without_the_guest": {"neighbours": "4 Sc at a mean 2.89 Å and 8 Al at a mean 2.89 Å", "Voronoi_volume_A3": 17.1}, "guest_to_neighbours_A": {"Al": [2.82, 2.82, 2.82, 2.82, 2.83, 2.83, 2.83, 2.83], "Sc": [2.95, 2.95, 2.95, 2.95]}, "guest_Voronoi_volume_A3": 16.6, "largest_move_of_the_host_A": 0.07, "guest_Bader_charge_e": -0.72}}], "at_the_boundary": [{"form": "in place of Al, 1.9 Å from the plane", "such_places_per_nm2": 5.36, "r²SCAN": {"site_without_the_guest": {"neighbours": "8 Al at a mean 2.85 Å and 4 Sc at a mean 3.06 Å", "Voronoi_volume_A3": 17.5}, "guest_to_neighbours_A": {"Al": [2.71, 2.71, 2.72, 2.73, 2.78, 2.78, 2.86, 2.86], "Sc": [2.96, 2.98, 3.18, 3.25]}, "guest_Voronoi_volume_A3": 16.6, "largest_move_of_the_host_A": 0.12, "segregation_energy_eV": -0.75}}, {"form": "in place of Al, 2.9 Å from the plane", "such_places_per_nm2": 5.36, "r²SCAN": {"site_without_the_guest": {"neighbours": "8 Al at a mean 2.88 Å and 4 Sc at a mean 3.00 Å", "Voronoi_volume_A3": 17.5}, "guest_to_neighbours_A": {"Al": [2.74, 2.76, 2.78, 2.79, 2.82, 2.88, 2.88, 2.91], "Sc": [2.99, 2.99, 3.14, 3.14]}, "guest_Voronoi_volume_A3": 17.1, "largest_move_of_the_host_A": 0.1, "segregation_energy_eV": -0.58}}, {"form": "in place of Al, 3.8 Å from the plane (the tightest site)", "such_places_per_nm2": 5.36, "r²SCAN": {"site_without_the_guest": {"neighbours": "8 Al at a mean 2.86 Å and 4 Sc at a mean 2.94 Å", "Voronoi_volume_A3": 16.9}, "guest_to_neighbours_A": {"Al": [2.7, 2.7, 2.81, 2.81, 2.82, 2.82, 2.87, 2.87], "Sc": [2.94, 2.96, 2.99, 3.07]}, "guest_Voronoi_volume_A3": 16.5, "largest_move_of_the_host_A": 0.08, "segregation_energy_eV": -0.5}}, {"form": "in place of Al, 3.9 Å from the plane", "such_places_per_nm2": 5.36, "r²SCAN": {"site_without_the_guest": {"neighbours": "8 Al at a mean 2.90 Å and 4 Sc at a mean 2.88 Å", "Voronoi_volume_A3": 17.0}, "guest_to_neighbours_A": {"Al": [2.69, 2.82, 2.84, 2.85, 2.85, 2.85, 2.87, 2.87], "Sc": [2.93, 2.93, 2.96, 2.96]}, "guest_Voronoi_volume_A3": 16.7, "largest_move_of_the_host_A": 0.11, "segregation_energy_eV": -0.45}}, {"form": "in place of Al, 0.2 Å from the plane (the roomiest site)", "such_places_per_nm2": 5.36, "r²SCAN": {"site_without_the_guest": {"neighbours": "6 Al at a mean 2.71 Å and 4 Sc at a mean 3.19 Å", "Voronoi_volume_A3": 18.8}, "guest_to_neighbours_A": {"Al": [2.56, 2.59, 2.67, 2.77, 2.77, 2.79], "Sc": [3.05, 3.05, 3.31, 3.32, 3.73, 3.74]}, "guest_Voronoi_volume_A3": 18.5, "largest_move_of_the_host_A": 0.2, "guest_Bader_charge_e": -1.31, "segregation_energy_eV": -0.41}}, {"form": "in place of Al, 1.3 Å from the plane", "such_places_per_nm2": 5.36, "r²SCAN": {"site_without_the_guest": {"neighbours": "6 Al at a mean 2.77 Å and 4 Sc at a mean 2.91 Å", "Voronoi_volume_A3": 17.1}, "guest_to_neighbours_A": {"Al": [2.61, 2.71, 2.78, 2.8, 2.8, 2.83], "Sc": [2.89, 2.89, 2.95, 2.95]}, "guest_Voronoi_volume_A3": 17.4, "largest_move_of_the_host_A": 0.18, "segregation_energy_eV": 0.41}}], "lowest_form": {"segregation_energy_eV": {"r²SCAN": -0.75, "PBEsol": -0.68, "RPBE": -0.65}, "agreement": "The methods agree on the sign. In r²SCAN, PBEsol and RPBE the boundary binds the guest. They span 0.10 eV, or 13% of the largest."}, "cohesion": {"method": "The cell is parted at the weakest cut that was found for the clean boundary (others may be as weak) by 13 Å of vacuum, with a dipole correction, and relaxed. The change in the work of separation is the guest's energy on the faces less that in its lowest form at the boundary (Rice and Wang's measure), so a positive one strengthens it and a negative one embrittles it. This is ideal brittle parting, with no plasticity, and it matters only as far as the guest gathers there. r²SCAN relaxed 2 of the potential's forms on the faces.", "lab_check": "Too few measurements could be compared to pass or fail our changes to cohesion in conducting compounds. r²SCAN had the right sign for 0 of 2 guests that mechanical tests find to strengthen NiAl's boundaries, or for 2 of 2 with the guest left where the cut finds it. No other compound was checked.", "with_the_guest_in_its_lowest_form_on_or_just_under_either_face": {"form": "in place of Al, 1.6 Å beneath the outermost plane of a face that ends in Al", "r²SCAN": {"site_without_the_guest": {"neighbours": "8 Al at a mean 2.85 Å and 3 Sc at a mean 2.96 Å", "Voronoi_volume_A3": 18.5}, "guest_to_neighbours_A": {"Al": [2.71, 2.71, 2.72, 2.72, 2.88, 2.89, 2.93, 2.93], "Sc": [2.94, 2.97, 3.1]}, "guest_Voronoi_volume_A3": 18.2, "largest_move_of_the_host_A": 0.1, "guest_Bader_charge_e": -0.73, "change_in_work_function_eV": -0.08, "segregation_energy_eV": -0.46}, "change_in_work_of_separation_eV_per_guest": {"r²SCAN": 0.29, "PBEsol": 0.3, "RPBE": 0.32}, "at_this_coverage": {"r²SCAN": {"J_m2": 0.04, "percent_of_the_clean_work": 1.8}}, "agreement": "The methods agree on the sign. In r²SCAN, PBEsol and RPBE it raises the work of separation of the boundary. They span 0.03 eV, or 9% of the largest."}, "with_the_guest_left_where_that_cut_finds_it": "the same form"}, "structure": {"about": "The lowest form at the boundary, relaxed in r²SCAN, in Å, from the guest outwards. The boundary is normal to z.", "cell": [[12.26, 0.0, 0.0], [0.0, 9.138, 0.0], [0.0, 0.0, 26.415]], "atoms": "Ta 0.00 0.00 0.00; Al -2.00 -1.68 0.75; Al 1.99 -1.68 0.75; Al -1.92 0.75 1.78; Al 1.92 0.75 1.78; Al -2.00 1.75 -0.82; Al 2.00 1.75 -0.82; Al -2.00 -0.90 -1.82; Al 2.00 -0.90 -1.82; Sc 0.00 0.90 -2.82; Sc 0.00 -2.82 -0.97; Sc 0.00 2.96 1.18; Sc 0.00 -1.55 2.86; Al 0.00 3.57 -1.81; Al -4.07 0.00 0.11; Al 4.07 0.00 0.11; Al 0.00 -1.85 -3.70; Al -2.05 -0.05 4.27; Al 2.06 -0.05 4.27; Al -2.06 2.86 3.27; Al 2.06 2.86 3.27; Al -2.08 -3.80 2.22; Al 2.08 -3.80 2.22; Al 2.06 4.45 -0.24; Al -2.06 4.46 -0.24; Al -2.06 2.72 -3.63; Al 2.06 2.72 -3.63; Sc -4.10 0.88 -2.73; Sc 4.10 0.88 -2.73; Sc 4.09 -2.76 -0.93; Sc -4.09 -2.76 -0.93; Al -2.06 -0.03 -4.59; Al 2.06 -0.03 -4.59; Al -2.06 -3.64 -2.79; Al 2.06 -3.64 -2.79; Sc -4.10 2.92 1.16; Sc 4.11 2.92 1.16; Sc 4.10 -1.60 2.88; Sc -4.10 -1.60 2.88; Sc 0.00 1.84 4.99; Al 4.09 3.60 -1.80; Al -4.09 3.60 -1.80; Al -4.08 -1.84 -3.67; Al 4.08 -1.84 -3.67; Al 0.00 1.81 -5.51; Al 0.00 -0.92 5.84; Al -2.04 -2.72 4.87; Al 2.05 -2.73 4.87; Al 0.00 -4.54 3.92; Al -6.13 -1.72 0.76; Al 6.13 0.74 1.80; Al -6.13 1.80 -0.84; Sc 0.00 4.55 -4.57; Al -6.13 -0.93 -1.85; Sc 0.00 -0.92 -6.45; Al -2.04 -2.76 -5.55; Al 2.04 -2.76 -5.55; Sc -4.09 1.84 5.00; Sc 4.09 1.85 5.00; Al 4.09 1.81 -5.48; Al -4.09 1.81 -5.48; Al -2.04 0.93 6.83; Al 2.04 0.93 6.83; Al -4.08 -0.93 5.85; Al 4.08 -0.93 5.85; Al -2.04 3.67 5.90; Al 2.05 3.67 5.89; Al -4.08 -4.55 3.94; Al 4.08 -4.55 3.94; Al -6.13 -0.05 4.28; Al -6.13 2.84 3.29; Al -6.13 -3.82 2.22; Al 6.13 4.47 -0.24; Al -2.04 3.63 -6.38; Al 2.04 3.63 -6.38; Al -6.13 2.72 -3.63; Sc -4.09 4.56 -4.58; Al -2.04 0.90 -7.31; Al 2.04 0.90 -7.31; Sc 4.09 4.56 -4.58; Al -6.13 -0.02 -4.58; Al -6.13 -3.66 -2.78; Sc 0.00 -3.66 6.75; Sc 4.09 -0.92 -6.44; Sc -4.09 -0.92 -6.44; Al -2.04 -1.83 7.67; Al 2.04 -1.83 7.67; Al 0.00 2.75 7.72; Al 0.00 -3.64 -7.36; Al -6.13 -2.73 4.87; Sc 0.00 0.00 8.62; Sc 0.00 2.73 -8.22; Al -6.13 -2.75 -5.53; Sc -4.09 -3.66 6.76; Sc 4.09 -3.66 6.76; Al -2.04 -1.84 -8.33; Al 2.05 -1.84 -8.33; Al -4.08 2.75 7.73; Al 4.08 2.75 7.73; Al 4.09 -3.64 -7.36; Al -4.09 -3.64 -7.36; Al -6.13 0.94 6.84; Al 0.00 -0.03 -9.26; Al -6.13 3.67 5.91; Sc -4.09 0.00 8.62; Sc 4.09 0.00 8.62; Al -6.13 3.63 -6.37; Sc -4.09 2.73 -8.22; Sc 4.09 2.73 -8.22; Al -6.13 0.90 -7.30; Al 0.00 -2.74 9.52; Al -2.04 1.83 9.58; Al 2.04 1.83 9.58; Al -2.04 -4.56 8.62; Al 2.04 -4.56 8.62; Al -6.13 -1.83 7.67; Al -4.09 -0.03 -9.26; Al 4.09 -0.03 -9.26; Al -2.04 -4.51 -8.93; Al 2.05 -4.51 -8.93; Al -2.04 1.72 -9.93; Al 2.04 1.72 -9.93; Al -6.13 -1.84 -8.32; Al 2.04 -0.93 10.41; Al -2.04 -0.93 10.41; Al -4.08 -2.74 9.52; Al 4.09 -2.74 9.52; Sc 0.00 -2.96 -10.32; Sc 0.00 3.67 10.48; Al -2.04 -0.76 -10.97; Al 2.04 -0.76 -10.97; Al 0.00 0.93 11.40; Sc -4.09 -2.96 -10.32; Sc 4.09 -2.96 -10.32; Al -6.13 1.83 9.58; Al -6.13 -4.56 8.62; Al -6.13 -4.51 -8.93; Al -6.13 1.72 -9.93; Sc -4.09 3.67 10.48; Sc 4.09 3.67 10.48; Al 2.04 -3.66 11.34; Al -2.04 -3.66 11.34; Al -6.13 -0.93 10.41; Al -4.09 0.93 11.40; Al 4.09 0.93 11.40; Sc 0.00 1.61 -12.06; Al -2.04 3.81 -11.40; Al 2.04 3.81 -11.40; Sc 0.00 -1.84 12.25; Al -6.13 -0.76 -10.97; Al -2.04 2.73 12.36; Al 2.04 2.73 12.36; Sc -4.09 1.61 -12.06; Sc 4.09 1.61 -12.06; Al -2.04 -2.85 -12.45; Al 2.04 -2.85 -12.45; Sc -4.09 -1.84 12.26; Sc 4.09 -1.84 12.26; Al -2.04 0.06 12.97; Al 2.04 0.06 12.97; Al 6.13 -3.66 11.34; Al -6.13 3.81 -11.40; Al 0.00 4.54 -13.12; Al 6.13 2.74 12.36; Al -6.13 -2.85 -12.45; Al -6.13 0.06 12.97; Al -4.09 4.54 -13.12; Al 4.09 4.54 -13.12"}, "run_times": ["relaxations with the learned potential PET-MAD, which propose the guest's sites, 3 runs (108 to 168 atoms): 58 to 275 s each on 16 vCPUs (AMD EPYC, Intel Xeon).", "r²SCAN relaxation, 14 runs (108 to 168 atoms): 29 to 225 s each on 8 vCPUs (AMD EPYC, Intel Xeon).", "r²SCAN single point, with a search for lower electronic states, in the DFT code, 2 runs (108 atoms): 216 to 359 s each on 8 vCPUs (AMD EPYC).", "PBEsol stresses of the perfect crystal, for its lattice, in the DFT code (4 atoms): 5 s on 16 vCPUs (AMD EPYC).", "PBEsol single point, with a search for lower electronic states, in the DFT code, 2 runs (108 atoms): 84 to 123 s each on 8 vCPUs (AMD EPYC).", "RPBE stresses of the perfect crystal, for its lattice, in the DFT code (4 atoms): 5 s on 16 vCPUs (AMD EPYC).", "RPBE single point, with a search for lower electronic states, in the DFT code, 2 runs (108 atoms): 97 to 171 s each on 8 vCPUs (AMD EPYC, Intel Xeon).", "r²SCAN single point, with a search for lower electronic states, in the DFT code, 6 runs (168 atoms): 23 to 30 s each on one H200.", "r²SCAN single point, with a search for lower electronic states, in the DFT code, 2 runs (168 atoms): 33 to 34 s each on one H100.", "PBEsol single point, with a search for lower electronic states, in the DFT code, 3 runs (168 atoms): 16 to 20 s each on one H200.", "RPBE single point, with a search for lower electronic states, in the DFT code, 3 runs (168 atoms): 18 to 30 s each on one H100.", "r²SCAN single point, with a search for lower electronic states, in the DFT code (168 atoms): 915 s on 16 vCPUs (AMD EPYC).", "PBEsol single point, with a search for lower electronic states, in the DFT code (168 atoms): 20 s on one H100.", "RPBE single point, with a search for lower electronic states, in the DFT code (168 atoms): 21 s on one H200."]}